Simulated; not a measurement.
{"material": "amorphous Al₇₄Si₁₉Ti₇ oxide", "family": "silicate, aluminate and oxynitride glasses", "design": {"Al": 74, "Mg": 0, "Sr": 0, "La": 0, "Y": 0, "Sc": 0, "Ta": 0, "Ti": 7, "nitrogen": 0}, "nominal_atomic_percent": {"Al": 28.14, "Si": 7.22, "Ti": 2.66, "O": 61.98}, "method": "A learned potential (a NEP fitted to r²SCAN) cooled 16 melts of about 399 atoms from 3362 K at 7 K/ps in LAMMPS. Anions were kept from pairing in the melts, and any percentage of N in the name is of the anions. The densities and neighbours are the potential's, at 300 K, over the 16 that stayed amorphous. The mean coordination counts the anions around a cation, which lie within 2.4 Å of Al, 2.1 Å of Si and 2.55 Å of Ti. The neighbours are counted in the same way. The rest are means over small cells, which the potential quenched faster. r²SCAN in the DFT code relaxed the atoms without spin, in a cell whose volume the potential had set, and HSE06 was run on the result. A gap lies between a cell's highest filled and lowest empty levels at Γ, so tail and defect states count. The formation energy is from the elements' crystals and O₂ and N₂ molecules, with no correction. The quench is many orders of magnitude faster than any real melt's, and the glass has no hydrogen or pores, so a deposited film may be denser or lighter. This composition may crystallise or unmix when it is really melted.", "check_against_measurements": {"summary": "This method's density was compared with 56 measurements on bulk silicate, aluminate and oxynitride glasses, of which 23 were new after the potential's last refit. It was 4% low on average and 11% low at worst, in the only glass with Ta, and a change between two glasses was off by 3.7% (root mean square). Only one glass had Ti, and every one with nitrogen also had Mg, Sr, Sc, Y or La. The number density is the same quantity over the known mean mass, so it has the same errors. No deposited film was compared, and nor was any gap, formation energy or coordination number.", "properties": {"density": {"bar": "met", "least_change_taken_as_resolved": "8%"}, "number density": {"bar": "met", "least_change_taken_as_resolved": "8%"}}}, "density_g_per_cm3": {"mean": 2.838, "standard_error": 0.011}, "atoms_per_nm3": {"mean": 82.125, "standard_error": 0.324}, "mean_coordination": {"mean": 4.442, "standard_error": 0.011}, "formation_energy_ev_per_atom": {"mean": -3.07, "standard_error": 0.003}, "r2scan_gap_ev": {"mean": 2.92, "standard_error": 0.104}, "hse06_gap_ev": {"mean": 4.298, "standard_error": 0.106}, "each_glass_density_g_per_cm3": [2.857, 2.843, 2.914, 2.922, 2.809, 2.844, 2.817, 2.859, 2.817, 2.773, 2.841, 2.741, 2.809, 2.831, 2.86, 2.873], "neighbours": {"Al": {"O": {"number": 4.487, "distance_angstrom": 1.828}}, "Si": {"O": {"number": 4.019, "distance_angstrom": 1.635}}, "Ti": {"O": {"number": 5.118, "distance_angstrom": 1.957}}}, "small_cells": {"asked": 6, "relaxed": 6, "with_hse06": 6, "whose_relaxation_ended_early": 0, "with_crystalline_order": 0}, "run_times": ["a learned potential's quench at 7 K/ps in LAMMPS, 4 melts to a run, 4 runs (397 to 400 atoms): 2,873 to 3,052 s each on 4 vCPUs (Intel Xeon).", "a learned potential's quench of 6 small cells in LAMMPS (79 atoms): 176 s on 4 vCPUs (AMD EPYC).", "r²SCAN relaxation, 6 runs (76 to 79 atoms): 17 to 47 s each on 16 vCPUs (AMD EPYC, Intel Xeon).", "r²SCAN single point, 6 runs (76 to 79 atoms): 5 to 8 s each on 16 vCPUs (AMD EPYC, Intel Xeon).", "HSE06 single point, 6 runs (76 to 79 atoms): 15 to 28 s each on 16 vCPUs (AMD EPYC, Intel Xeon)."]}